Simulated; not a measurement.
{"formula": "Zr2Co2Zn3", "space_group": "C2/m", "property": "electric field gradients and quadrupole couplings", "method": {"name": "r²SCAN", "program": "dft", "known_error": "In our tests on 74 crystals, none a known magnet or with a U, 83 quadrupole couplings lay typically 10% from the measured ones, but small ones can be far off, and in four salts with nearly degenerate d orbitals Fe's Mössbauer splittings were mostly 1.6 to 3 times too large."}, "notes": ["The gradients are for atoms at rest. Vzz is the tensor's principal value of largest size. A coupling is the size of eQVzz/h, for the isotope's tabulated quadrupole moment Q (Stone, IAEA, INDC(NDS)-0833, 2021). A site's number counts its element's sites in the structure's order.", "The gradients are those of the magnetic state, whose order, uneven filling of the orbitals or slight distortion can give a site a gradient or an asymmetry that the structure's symmetry forbids. Where it makes a site's atoms differ, the largest is given. An NQR line leaves out the hyperfine field of that order, which would split it.", "The remaining notes are on the crystal's structure and ground state.", "r²SCAN puts the magnetic metals Cr, Fe and Co too low in energy beside many of their compounds, so one that has been made can seem unstable, most of all where that element is among its competing phases.", "r²SCAN can give a metal moments that are too large, or that the real one lacks, and can choose the wrong order."], "caution": "Some of these results are doubtful; see the notes after them.", "values": {"sites": {"Zr": {"Vzz_1e21_V_per_m2": 5.42, "asymmetry": 0.16, "isotope": "91Zr", "quadrupole_coupling_size_MHz": 23.1, "highest_NQR_line_MHz": 6.88}, "Co": {"Vzz_1e21_V_per_m2": 2.82, "asymmetry": 0.1, "Vzz_axis": "towards a neighbouring Co", "isotope": "59Co", "quadrupole_coupling_size_MHz": 28.6, "highest_NQR_line_MHz": 6.13}, "Zn1": {"Vzz_1e21_V_per_m2": -5.64, "asymmetry": 0.01, "isotope": "67Zn", "quadrupole_coupling_size_MHz": 16.6, "highest_NQR_line_MHz": 4.99}, "Zn2": {"Vzz_1e21_V_per_m2": 4.24, "asymmetry": 0.46, "isotope": "67Zn", "quadrupole_coupling_size_MHz": 12.5, "highest_NQR_line_MHz": 3.61}}}, "structure": {"cell": {"a": 9.116, "b": 4.08, "c": 5.99, "beta": 104.28}, "sites": [["Zr", "4i", 0.377, 0, 0.6471], ["Co", "4i", 0.0932, 0, 0.6577], ["Zn", "2a", 0, 0, 0], ["Zn", "4i", 0.2939, 0, 0.123]], "relaxed_in": "r²SCAN", "starting_structure": "a calculated one from the Alexandria database"}, "ground_state": {"method": "r²SCAN", "program": "dft", "energy_above_hull_meV_per_atom": 85, "magnetic_order": "antiferromagnetic"}, "notes_on_the_results": {"notes": ["By Löwdin's projections, Co's d orbitals hold 7.92 electrons, and dxy + dx²−y² − (dxz + dyz)/2 − dz² is +0.14, with z along the axis of Vzz. These counts move charge from anions to cations, so they compare only between sites with like neighbours, and to about 0.03 electron. A positive imbalance makes Vzz more positive, but uneven p orbitals, which aren't counted, often outweigh it.", "At Zr, Zn1 and Zn2, a coarser mesh of k-points may change the gradient by up to a quarter, or by 0.04 × 10²¹ V/m² where it is small."]}, "run_times": {"this_property": ["r²SCAN single point with electric field gradients, 2 runs (14 atoms, spin-polarised): 49 s (384 k-points) and 2.1 min (864 k-points) on 16 vCPUs (AMD EPYC).", "r²SCAN single point (14 atoms, 486 k-points, spin-polarised): 96 s on 16 vCPUs (AMD EPYC).", "Together these used 72 vCPU-minutes."]}}